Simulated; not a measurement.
{"formula": "CuCo3(PO4)4", "space_group": "Pm", "property": "band gap", "method": {"name": "HSE06, without phonons or spin–orbit coupling", "program": "dft", "known_error": "In our tests on 44 magnetic insulators of 3d metals, HSE06 missed the measured gap, mostly an edge of absorption, by 0.7 eV on average, and was usually too wide."}, "notes": ["Whether the gap is direct is judged in the zone of the magnetic cell, which is twice as large as the crystal's primitive cell and folds its bands.", "HSE06 can hold up moments and open a false gap in a compound that is really a metal, as many with one d electron or a mixed valence are.", "The remaining notes are on the crystal's structure and ground state.", "r²SCAN binds monovalent Cu in oxides too weakly against divalent Cu and the metal, by about 0.1 eV for each Cu atom in our test against measurement. So it makes Cu₂O unstable against CuO and Cu, though the real one is stable.", "r²SCAN+U can choose the wrong magnetic order, or give one to a crystal that really has none."], "caution": "The crystal's structure or ground state is in some doubt; see the notes after the results.", "structure": {"cell": {"a": 4.824, "b": 5.85, "c": 9.726, "beta": 92.45}, "sites": [["Cu", "1a", 0.0808, 0, -0.0226], ["Co", "1a", 0.3991, 0, 0.5071], ["Co", "1b", 0.5084, 0.5, 0.0693], ["Co", "1b", 0.8997, 0.5, 0.5495], ["P", "1a", 0.5435, 0, 0.1831], ["P", "1a", 0.8569, 0, 0.6797], ["P", "1b", 0.0253, 0.5, 0.877], ["P", "1b", 0.3243, 0.5, 0.376], ["O", "1a", 0.1669, 0, 0.6558], ["O", "1a", 0.2273, 0, 0.1507], ["O", "1a", 0.578, 0, 0.3406], ["O", "1a", 0.8235, 0, 0.8361], ["O", "1b", 0.0852, 0.5, 0.7239], ["O", "1b", 0.2641, 0.5, 0.2223], ["O", "1b", 0.6399, 0.5, 0.4044], ["O", "1b", 0.7205, 0.5, 0.9006], ["O", "2c", 0.1919, 0.3018, 0.9516], ["O", "2c", 0.1825, 0.2953, 0.4479], ["O", "2c", 0.6768, 0.213, 0.1206], ["O", "2c", 0.6973, 0.204, 0.6121]], "relaxed_in": "r²SCAN+U (U = 2.3 eV on Co)", "starting_structure": "a calculated one from the Materials Project"}, "values": {"band_gap_eV": 1.6, "gap_type": "indirect", "least_direct_gap_eV": 1.67, "sizes_of_the_largest_moments_within_atomic_spheres_μB": {"Co": 3.1, "O": 0.15}}, "ground_state": {"method": "r²SCAN+U", "program": "dft", "energy_above_hull_meV_per_atom": 70, "band_gap_eV": 0.53, "magnetic_order": "antiferromagnetic", "kind_of_order_is_decided_in_this_method": false}, "notes_on_the_results": {"notes": ["The remaining notes are on the crystal's structure and ground state.", "The crystal's relaxation moved far from the starting structure.", "In its magnetic order, a distortion shifts atoms by up to 0.01 Å, which is averaged out in the structure that is given."]}, "run_times": {"this_property": ["HSE06 single point with band energies (48 atoms, 18 k-points, bands at 8 k-points, spin-polarised): 95 s on 32 vCPUs (AMD EPYC)."]}}